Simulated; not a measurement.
{"formula": "Cu2ZnSnS4", "space_group": "I-4", "property": "the gap in a hybrid made for molecules, with unscreened exchange at long range", "method": {"name": "a long-range corrected hybrid, starting from the crystal as relaxed in r²SCAN", "program": "dft", "settings": {"hybrid": "CAM-B3LYP"}, "run_in": "CAM-B3LYP", "as_run": ["The DFT code calculated the crystal as relaxed in r²SCAN, with no atom moved, in CAM-B3LYP, which has 19% exact exchange at short range and 65% at long range, with parameters fitted to molecules."], "in_general": "CAM-B3LYP (Yanai et al., 2004) and LC-ωPBE (Vydrov and Scuseria, 2006) lack a crystal's screening. Spin–orbit coupling and zero-point motion are left out. Allowing for those, in our tests CAM-B3LYP's gaps were 1 to 3 eV too wide in semiconductors and main-group oxides, and LC-ωPBE's 4 to 5, reaching 5 and 7 with partly filled d shells. CAM-B3LYP was within about 1 eV in alkali halides and alkaline-earth fluorides. The DFT code gives the levels and the moments. Our own scripts find the band edges, taking levels between the k-mesh's points from a like hybrid of shorter range."}, "notes": ["The DFT code calculated the crystal as relaxed in r²SCAN, with no atom moved, in CAM-B3LYP, which has 19% exact exchange at short range and 65% at long range, with parameters fitted to molecules."], "values": {"band_gap_by_CAM-B3LYP_in_eV": 3.96}, "structure": {"cell": {"a": 5.414, "c": 10.823}, "sites": [["Cu", "2a", 0, 0, 0], ["Cu", "2c", 0, 0.5, 0.25], ["Zn", "2b", 0, 0, 0.5], ["Sn", "2d", 0, 0.5, 0.75], ["S", "8g", 0.2422, 0.2642, 0.3791]], "relaxed_in": "r²SCAN", "starting_structure": "a measured one from the Crystallography Open Database"}, "notes_on_the_results": {"notes": ["Band gap (CAM-B3LYP): 3.96 eV, direct, at Γ. r²SCAN's own gap is 0.48 eV, and direct."]}, "run_times": {"this_calculation": ["CAM-B3LYP single point (8 atoms, 5×5×5 k-mesh): 34 s on 16 vCPUs (AMD EPYC).", "The DFT code, double-range-separated hybrid single point with band energies (8 atoms, 5×5×5 k-mesh, bands at 1 k-point): 36 s on 16 vCPUs (AMD EPYC).", "Together these used 19 vCPU-minutes."]}}